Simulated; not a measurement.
{"fragment": "SiClI", "formula": "SiClI", "face": "HfSi(210)", "about": "Part of a network of reactions for the thermal atomic layer deposition of HfSi on itself. The slab was cut from the crystal at rev-vdW-DF2's lattice (a = 6.878, b = 3.778, c = 5.234 Å), and is 6.0 Å thick, with its lowest 42% of atoms held and Si outermost. In rev-vdW-DF2 it had the lowest surface energy of 39 endings of 9 low-index faces that aren't polar, each in its smallest cell, at chemical potentials midway between those of the film's equilibria with its two neighbouring solids. In rev-vdW-DF2's tests of this slab with Cl, CO and an adatom, a finer k-mesh than the energies' moved an energy of adsorption by up to 0.004 eV (0.2%), a wider cell (where the site was the same) by 0.009 eV (0.5%), and more held layers by 0.07 eV (4.1%), where the percentages are of those energies' mean size.", "method": "Plane-wave PAW DFT. rev-vdW-DF2 made the structures and vibrations, from starts that learned potentials proposed, and r²SCAN+rVV10, optB88-vdW and RPBE are single points on those structures. optB88-vdW is close kin to rev-vdW-DF2, so their agreement shows little, and RPBE has no dispersion, so it binds large fragments too weakly. A star marks what is adsorbed. Each fragment is alone in its cell on a clean face, where a film that grows is crowded and rough. Energies are electronic, with no zero-point energy unless they say so. The slab is Hf24Si24, with its lowest 20 atoms held, in a cell of 1.07 nm² by 22.5 Å, with a dipole correction. Its k-mesh is 2×2 shifted for structures and 3×3 for energies, which are extrapolated from a Gaussian smearing of 0.2 eV. Each energy had a search for lower electronic states. rev-vdW-DF2's also tested for a magnet, and the other methods have spin only where it found one. Free molecules and solids were relaxed in rev-vdW-DF2 too, in cells and meshes of their own, and each method has one cutoff for them and the slab. Atoms count as bonded within 1.22 times the sum of their covalent radii plus 0.1 Å, and hollows of different stacking aren't told apart. Wavenumbers are with the slab held still, so by the reduced mass the stretch of a bond to one of its atoms is too low, by up to about half where that atom is much the lighter.", "search": "The learned potential PET-MAD relaxed 112 starts, which were made by docking it at random sites. It then tried 64 changes to the lowest. Another learned potential relaxed 144 more starts. DFT relaxed 6 of the proposed structures.", "known_errors": ["Against 9 binding energies of H, O and small molecules on Ru, Rh and Ir, derived from measurements, the mean absolute error was 0.33 eV (29% of the mean size) in rev-vdW-DF2, 0.49 (43%) in r²SCAN+rVV10, 0.33 (29%) in optB88-vdW and 0.29 (25%) in RPBE. In rev-vdW-DF2, all of them were too strong. RPBE's error is mostly that of NH₃ and two alkanes, which it binds too weakly or not at all. In rev-vdW-DF2, 7 differences between them of over 0.2 eV (0.61 on average) were 25% off, and 100% had the right sign. So rev-vdW-DF2 missed our pass mark (0.2 eV and 25%, with differences under 50% off and 85% right in sign). Trends between faces are barely tested. No measured case had a halogen, a precursor or a large ligand, or was on Mo or a compound.", "A random 75 early fragments were searched again, about three times as hard and from another seed. In rev-vdW-DF2 that found a state over 0.1 eV lower (3% of a mean formation energy) in 6 of them, by at most 0.8 eV. The larger ones among them had had about 50 to 65 starts on PET-MAD, where later ones have 112."], "first_starts_that_became_something_else_on_PET-MAD": {"SiCl* + I*": 30, "Cl* + I* + Si*": 13, "SiI* + Cl*": 4}, "formation_energy_eV": {"reaction": "HCl(g) + SiH4(g) + HI(g) → SiClI* + 3 H2(g)", "rev-vdW-DF2": -3.08, "r²SCAN+rVV10": -2.98, "optB88-vdW": -3.08, "RPBE": -1.94, "range": "1.14 eV, 41% of their mean size (0.10 eV without RPBE)", "signs": "agree"}, "in_rev-vdW-DF2": {"bonded": "Cl to 1 Hf; Si to 2 Hf; I to 1 Hf", "bonds_to_the_slab_Å": {"Cl1–Hf(s)": [2.63], "Si2–Hf(s)": [2.58, 3.28], "I3–Hf(s)": [2.99]}, "own_bonds_Å": {"Cl1–Si2": 2.28, "Si2–I3": 2.69}, "bader_charge_e": -0.69, "bader_charges_e": {"Cl1": -0.71, "Si2": 0.44, "I3": -0.43}, "work_function_eV": {"clean": 4.4, "with_it": 4.5}, "d_band_centre_of_the_bonded_atoms_when_clean_eV": 1.4, "largest_move_of_a_slab_atom_Å": 0.17, "wavenumbers_cm-1": "38 52 80 96 118 128 174 239 335", "poses_and_their_eV_above_it_on_the_structures_mesh": [["Cl to 1 Hf; Si to 2 Hf; I to 1 Hf", 0.0], ["Si to 2 Hf and 1 Si; I to 1 Hf", 0.28], ["Cl to 1 Hf; Si to 2 Hf and 1 Si; I to 1 Hf", 0.34], ["Cl to 1 Hf; Si to 2 Hf and 1 Si; I to 2 Hf", 0.39]], "structure_Å": "Cl1 0.00 0.00 2.23; Si2 1.96 -0.93 1.53; I3 1.77 -3.38 2.63; Hf(s) -0.17 0.78 -0.27; Hf(s) 2.83 -0.54 -0.87; Hf(s) 2.19 -3.82 -0.30"}, "doubts": ["Some of these results are doubtful; see the notes after them."], "notes_on_the_results": {"doubts": ["In DFT 1 of its 6 starts didn't stay whole, and the lowest of those became SiI* + Cl*, so this minimum may be a high and short-lived one, whose energy is no guide to how strongly the face binds it."]}, "run_times": ["a search for a fragment's poses with the learned potential PET-MAD (51 atoms): 298 s on 16 vCPUs (AMD EPYC).", "relaxations with a learned potential, and not DFT (51 atoms): 18 s on one shared H100.", "rev-vdW-DF2 relaxation of a slab, 7 runs (48 to 51 atoms): 45 to 207 s each on 16 vCPUs (AMD EPYC, Intel Xeon).", "rev-vdW-DF2 single point on a slab, with a search for lower electronic states, 3 runs (48 to 51 atoms): 25 to 300 s each on 16 vCPUs (AMD EPYC, Intel Xeon).", "r²SCAN+rVV10 single point on a slab, with a search for lower electronic states, 2 runs (48 to 51 atoms): 90 to 113 s each on 16 vCPUs (AMD EPYC).", "optB88-vdW single point on a slab, with a search for lower electronic states, 2 runs (48 to 51 atoms): 50 s each on 16 vCPUs (AMD EPYC).", "RPBE single point on a slab, with a search for lower electronic states, 2 runs (48 to 51 atoms): 24 to 29 s each on 16 vCPUs (AMD EPYC).", "rev-vdW-DF2 force constants of an adsorbate by finite differences in the DFT code (51 atoms): 161 s on 16 vCPUs (AMD EPYC)."]}